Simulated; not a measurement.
{"material": "amorphous SiO₂/largely crystalline HfO₂ with an oxide layer of 50% Nd and 50% Sc", "family": "dipole layers between amorphous silica and largely crystalline hafnia", "design": {"dopant": "Sc", "codopant": "Nd", "share": 50}, "added_cations_1e14_per_cm2": {"Nd": 3.63, "Sc": 3.63}, "method": "Learned potentials made this structure. NEP89 quenched the two films, and PET-MAD relaxed them, and then, with every mass set to 25 u, melted the middle of the stack at 5000 K, held it at 3200 K for 4.5 ps, cooled it to 1400 K in 9 ps and then to 100 K, and relaxed it. r²SCAN in our DFT code at 500 eV (PAW, Γ point, dipole correction) then relaxed it for up to 12 steps, towards 0.12 eV/Å. Atoms tagged 0 stayed where the potentials put them, and those tagged 2 moved as one body. The undoped stacks' and crystalline oxides' values were calculated beforehand in our DFT code, with the same PAW files. A threshold shift is the vacuum step of a blank, which is the same stack with a layer of HfO₂, less this stack's. The learned potential is poor for open 4f shells, so it melted La in place of Nd, and only the DFT relaxation tells the two apart. There Nd is trivalent, with its 4f electrons held in the core, so their levels are left out of the gap.", "check_against_measurements": "This method missed its check: for six elements, differences between mean shifts were 0.32 V off, where 0.25 was allowed and predicting no change gives 0.44. That supports a large change's direction, and not its size. The other quantities are unchecked. No measured shift was compared for Nd. Measured with Sc alone, in other stacks: −0.05 V for a whole film of its oxide, with fixed charge taken out (Adachi et al., ECS Transactions 11(4), 157, 2007).", "limits": "There is no silicon channel, gate metal or fixed charge, and the layer was put at the interface by hand. The potentials have no explicit long-range electrostatics. PET-MAD's energies favour large dipoles more than r²SCAN's do, so it probably exaggerates differences between layers. The slab's free faces can set its gap. The melt's height is fixed by an assumed volume for each oxide, which the added thickness mostly repeats.", "note": "This is one small glass. Its step scatters from glass to glass by 0.6 to 1.2 V, depending on the layer, so only the mean of many is a prediction. A state's shares are as our DFT code divides it among the atoms, and another division would give other shares.", "caution": "Some of these results are doubtful; see the notes after them.", "zero_of_the_shifts": "The blank only adds HfO₂ to HfO₂, which should shift nothing, yet its vacuum step lies 0.26 ± 0.05 V from that of the stack with no layer, for an unknown cause. So the zero of these shifts is unsure by about that much, and those from the blank were mostly more negative than the measured ones.", "threshold_shift_of_all_cells_V": {"mean": -0.433, "standard_error": 0.063, "cells": 128, "mean_from_the_stack_with_no_layer": -0.168}, "r2SCAN": {"vacuum_step_hafnia_less_silica_eV": -0.991, "slab_gap_eV": 4.267, "highest_filled_state_shares": {"O": 0.94, "Si": 0.0, "Hf": 0.03, "Nd": 0.02, "Sc": 0.01}, "lowest_empty_state_shares": {"O": 0.48, "Si": 0.03, "Hf": 0.07, "Nd": 0.07, "Sc": 0.35}, "threshold_shift_V": -0.712, "largest_force_left_eV_per_angstrom": 0.393, "dopants": {"Nd": {"effective_coordination_number": 5.22, "oxygen_bond_angstrom": 2.367, "share_of_its_oxygens_on_Si": 0.5, "share_of_its_oxygens_on_Hf": 0.45}, "Sc": {"effective_coordination_number": 4.5, "oxygen_bond_angstrom": 2.039, "share_of_its_oxygens_on_Si": 0.53, "share_of_its_oxygens_on_Hf": 0.53}}, "Si_O_Si_bridges": 42, "oxygens_on_one_Si": 12, "O_O_bonds": 0}, "structure_from_the_learned_potentials": {"cell_angstrom": [10.5, 10.5, 29.0], "elements": "O O O O O Si Si Si Si O Si Si O O O O O O O O Si Si O O Si Si O O O O Si O O Si Si O O Si O O Si Si Si Si O Si O O O O O O Si Si O O O Si O O O O O Si O O O O O Si O O Hf O Hf Hf Hf Hf O O O O O O O O O O O Hf O O O O O O O O O O O O O O Hf Hf Hf O O O O O Hf Hf Hf O O O O O Hf Hf Hf Hf Hf Hf O Hf O Hf Hf O O O O O Hf Hf O O Hf O O O O O O Nd Sc O Sc O O O O Nd Sc Nd O O Nd O O Sc", "tags": "01101001111001001110010101100011110000111111101110000111000000000011100122111121112121122122212112121221121221212121121212212222112211112122211211111111111111111111", "positions_angstrom": [[1.5, 6.109, 8.571], [3.973, 9.1, 16.664], [10.226, 7.995, 12.767], [9.453, 1.032, 5.244], [1.03, 5.948, 11.744], [4.208, 8.184, 6.25], [9.647, 2.476, 6.039], [9.555, 9.407, 13.225], [0.535, 7.437, 11.51], [3.918, 9.555, 10.695], [8.2, 4.552, 9.383], [3.072, 6.487, 8.438], [7.533, 4.379, 7.941], [6.206, 6.368, 12.624], [8.498, 3.562, 5.626], [2.8, 2.696, 7.564], [2.224, 1.408, 9.833], [8.045, 4.541, 12.856], [3.94, 7.612, 12.496], [9.347, 2.106, 7.602], [7.524, 4.675, 6.354], [6.837, 5.023, 11.937], [7.769, 8.031, 7.683], [4.05, 4.735, 17.641], [6.704, 9.218, 7.713], [10.487, 6.558, 8.836], [8.354, 9.606, 12.122], [3.265, 4.152, 5.479], [8.193, 6.123, 5.97], [9.105, 8.671, 5.443], [4.246, 3.75, 12.796], [4.593, 2.565, 13.836], [9.228, 0.682, 9.768], [7.186, 0.257, 12.159], [9.963, 10.041, 5.756], [0.976, 9.902, 5.236], [5.645, 8.907, 6.528], [2.952, 1.328, 8.428], [6.139, 0.405, 10.895], [2.841, 3.332, 12.114], [4.843, 6.633, 13.428], [3.372, 8.052, 11.057], [9.114, 1.934, 10.843], [3.771, 1.484, 14.751], [9.652, 5.225, 9.164], [2.338, 2.895, 6.007], [8.891, 0.652, 17.746], [3.568, 6.887, 9.96], [4.043, 5.184, 13.679], [3.351, 7.867, 7.603], [0.69, 3.065, 5.875], [9.98, 10.101, 7.378], [4.397, 5.188, 6.117], [5.113, 10.28, 9.824], [5.881, 9.078, 9.09], [5.093, 7.413, 14.809], [5.934, 4.643, 5.914], [2.359, 10.478, 5.852], [3.961, 5.355, 7.686], [3.424, 9.337, 5.43], [2.252, 0.192, 7.484], [2.692, 1.472, 5.257], [4.458, 0.77, 8.692], [8.807, 7.499, 6.576], [10.143, 7.243, 7.439], [4.354, 6.725, 5.502], [10.282, 7.574, 10.076], [8.408, 3.121, 10.037], [7.27, 5.391, 10.407], [9.003, 0.622, 8.159], [7.481, 0.161, 7.73], [1.817, 8.484, 11.33], [3.911, 5.019, 23.335], [5.061, 3.268, 23.76], [7.788, 8.647, 19.609], [5.284, 3.271, 18.441], [0.162, 6.769, 17.645], [0.081, 10.185, 18.489], [10.311, 3.278, 23.764], [9.622, 5.384, 18.766], [3.881, 10.146, 19.365], [3.939, 1.745, 18.03], [2.619, 3.276, 23.71], [0.518, 10.379, 16.292], [5.382, 5.019, 21.946], [1.498, 3.408, 20.08], [9.07, 3.035, 19.487], [5.381, 8.521, 21.943], [10.308, 10.277, 23.758], [8.324, 0.12, 15.904], [7.866, 10.275, 23.709], [7.908, 8.525, 21.752], [5.382, 1.522, 21.941], [6.639, 3.24, 20.092], [2.616, 10.272, 23.706], [6.652, 10.336, 20.146], [8.968, 9.21, 14.707], [2.66, 1.528, 21.751], [1.059, 1.535, 18.454], [2.659, 8.526, 21.746], [9.197, 10.254, 19.981], [5.058, 10.271, 23.756], [5.056, 6.769, 23.758], [1.499, 5.089, 18.0], [5.169, 10.488, 17.742], [1.247, 10.278, 22.233], [2.736, 1.519, 19.616], [7.91, 5.024, 21.754], [10.307, 6.774, 23.76], [3.359, 0.082, 13.961], [7.864, 6.778, 23.709], [9.904, 5.941, 16.071], [6.5, 3.272, 22.234], [7.909, 1.357, 19.558], [1.25, 3.278, 22.235], [1.463, 10.215, 20.131], [7.116, 6.735, 20.044], [7.911, 1.527, 21.753], [1.465, 8.621, 18.066], [7.868, 3.275, 23.711], [2.87, 5.139, 19.544], [3.909, 8.52, 23.332], [9.159, 8.524, 23.337], [7.886, 4.888, 19.59], [6.496, 6.771, 22.234], [9.162, 5.024, 23.338], [2.615, 6.776, 23.702], [3.914, 1.521, 23.334], [1.52, 6.769, 20.106], [0.217, 3.473, 18.491], [6.498, 10.273, 22.234], [0.131, 8.526, 21.947], [6.22, 8.663, 18.36], [3.967, 3.402, 19.933], [9.345, 8.267, 18.264], [6.495, 1.591, 18.053], [9.163, 1.527, 23.338], [2.749, 8.476, 19.689], [0.132, 1.53, 21.947], [2.66, 5.021, 21.749], [1.245, 6.775, 22.231], [1.772, 7.05, 16.066], [4.821, 0.937, 15.821], [0.13, 5.025, 21.945], [6.579, 9.8, 16.209], [3.962, 6.904, 19.258], [0.068, 2.357, 11.4], [1.976, 0.667, 11.854], [0.951, 4.034, 12.096], [6.733, 4.788, 17.933], [5.191, 9.584, 14.78], [2.419, 2.222, 15.229], [0.2, 0.09, 13.286], [8.894, 1.792, 15.05], [0.499, 3.853, 13.976], [8.896, 4.242, 14.941], [0.45, 1.615, 15.226], [5.35, 6.825, 17.348], [5.533, 4.003, 11.856], [0.186, 3.224, 16.506], [2.024, 4.719, 15.675], [6.363, 10.499, 13.498], [8.092, 1.604, 12.059], [2.08, 8.957, 16.114]]}, "structure_after_r2SCAN": {"cell_angstrom": [10.5, 10.5, 29.0], "elements": "O O O O O Si Si Si Si O Si Si O O O O O O O O Si Si O O Si Si O O O O Si O O Si Si O O Si O O Si Si Si Si O Si O O O O O O Si Si O O O Si O O O O O Si O O O O O Si O O Hf O Hf Hf Hf Hf O O O O O O O O O O O Hf O O O O O O O O O O O O O O Hf Hf Hf O O O O O Hf Hf Hf O O O O O Hf Hf Hf Hf Hf Hf O Hf O Hf Hf O O O O O Hf Hf O O Hf O O O O O O Nd Sc O Sc O O O O Nd Sc Nd O O Nd O O Sc", "tags": "01101001111001001110010101100011110000111111101110000111000000000011100122111121112121122122212112121221121221212121121212212222112211112122211211111111111111111111", "positions_angstrom": [[1.5, 6.109, 8.571], [3.394, 8.831, 16.324], [10.053, 7.855, 12.736], [9.453, 1.032, 5.244], [0.991, 5.907, 11.614], [4.208, 8.184, 6.25], [9.647, 2.476, 6.039], [9.344, 9.244, 13.201], [0.462, 7.39, 11.504], [3.75, 9.523, 10.552], [8.153, 4.549, 9.399], [3.072, 6.487, 8.438], [7.533, 4.379, 7.941], [6.007, 6.184, 12.582], [8.498, 3.562, 5.626], [2.8, 2.696, 7.564], [2.182, 1.412, 9.797], [7.811, 4.309, 12.69], [3.974, 7.745, 12.51], [9.347, 2.106, 7.602], [7.524, 4.675, 6.354], [6.608, 4.86, 11.84], [7.769, 8.031, 7.683], [3.488, 4.387, 17.342], [6.704, 9.218, 7.713], [10.483, 6.569, 8.844], [8.157, 9.5, 12.094], [3.265, 4.152, 5.479], [8.193, 6.123, 5.97], [9.105, 8.671, 5.443], [4.016, 3.666, 12.739], [4.36, 2.705, 14.015], [9.183, 0.658, 9.77], [7.05, 0.198, 12.223], [9.963, 10.041, 5.756], [0.976, 9.902, 5.236], [5.645, 8.907, 6.528], [2.952, 1.328, 8.428], [5.922, 0.304, 11.047], [2.656, 3.096, 12.088], [4.651, 6.505, 13.364], [3.292, 8.058, 11.063], [9.018, 1.884, 10.862], [3.482, 1.388, 14.495], [9.583, 5.287, 9.224], [2.338, 2.895, 6.007], [8.269, 0.252, 17.439], [3.522, 6.868, 9.992], [3.696, 5.162, 13.422], [3.351, 7.867, 7.603], [0.69, 3.065, 5.875], [9.98, 10.101, 7.378], [4.397, 5.188, 6.117], [5.031, 10.246, 9.829], [5.887, 9.098, 9.102], [4.85, 7.121, 14.821], [5.934, 4.643, 5.914], [2.359, 10.478, 5.852], [3.961, 5.355, 7.686], [3.424, 9.337, 5.43], [2.252, 0.192, 7.484], [2.692, 1.472, 5.257], [4.458, 0.77, 8.692], [8.807, 7.499, 6.576], [10.143, 7.243, 7.439], [4.354, 6.725, 5.502], [10.28, 7.624, 10.05], [8.429, 3.122, 10.043], [7.078, 5.304, 10.342], [9.003, 0.622, 8.159], [7.481, 0.161, 7.73], [1.746, 8.441, 11.447], [3.285, 4.693, 23.163], [4.435, 2.942, 23.588], [7.163, 8.327, 19.44], [4.67, 2.945, 18.252], [-0.508, 6.399, 17.5], [-0.549, 9.813, 18.281], [9.685, 2.952, 23.592], [9.064, 5.038, 18.721], [3.245, 9.787, 19.142], [3.31, 1.412, 17.857], [1.993, 2.949, 23.539], [0.23, 10.026, 16.224], [4.755, 4.693, 21.774], [0.869, 3.07, 19.918], [8.418, 2.691, 19.174], [4.754, 8.195, 21.772], [9.681, 9.95, 23.587], [7.591, -0.028, 15.534], [7.239, 9.949, 23.538], [7.281, 8.199, 21.58], [4.756, 1.196, 21.769], [6.019, 2.907, 19.915], [1.99, 9.946, 23.535], [6.021, 10.025, 19.967], [8.664, 9.077, 14.657], [2.034, 1.201, 21.58], [0.42, 1.207, 18.3], [2.032, 8.2, 21.575], [8.572, 9.978, 19.777], [4.432, 9.945, 23.585], [4.43, 6.443, 23.587], [0.916, 4.768, 17.881], [4.563, 10.14, 17.551], [0.62, 9.951, 22.062], [2.097, 1.166, 19.431], [7.283, 4.697, 21.582], [9.681, 6.448, 23.588], [3.377, 0.172, 13.389], [7.238, 6.452, 23.538], [8.919, 5.729, 16.095], [5.873, 2.945, 22.062], [7.291, 1.02, 19.335], [0.623, 2.952, 22.064], [0.836, 9.867, 19.945], [6.491, 6.411, 19.862], [7.285, 1.201, 21.581], [0.853, 8.196, 17.931], [7.242, 2.949, 23.539], [2.251, 4.835, 19.417], [3.282, 8.194, 23.16], [8.533, 8.198, 23.166], [7.283, 4.552, 19.435], [5.869, 6.445, 22.063], [8.536, 4.698, 23.166], [1.988, 6.45, 23.531], [3.288, 1.195, 23.163], [0.932, 6.428, 19.976], [-0.362, 3.149, 18.318], [5.871, 9.946, 22.062], [-0.496, 8.2, 21.776], [5.608, 8.344, 18.191], [3.348, 3.101, 19.731], [8.773, 7.934, 18.191], [5.877, 1.269, 17.837], [8.536, 1.2, 23.167], [2.131, 8.131, 19.529], [-0.494, 1.204, 21.776], [2.034, 4.695, 21.578], [0.618, 6.449, 22.059], [1.088, 6.562, 15.91], [4.319, 0.672, 15.65], [-0.496, 4.699, 21.774], [5.981, 9.439, 16.048], [3.343, 6.559, 19.027], [-0.045, 2.244, 11.496], [1.731, 0.601, 11.768], [0.838, 4.002, 12.039], [6.11, 4.502, 17.804], [4.713, 9.351, 14.581], [1.987, 1.896, 14.838], [-0.005, -0.095, 13.296], [8.583, 1.594, 14.892], [0.298, 4.077, 13.851], [8.711, 3.964, 14.698], [0.074, 1.17, 15.183], [4.871, 6.445, 17.229], [5.292, 3.847, 11.764], [-0.129, 2.962, 16.307], [1.75, 4.328, 15.703], [6.365, 10.501, 13.681], [7.945, 1.528, 12.013], [1.486, 8.457, 16.029]]}, "notes_on_the_results": {"known_limit": "Where our DFT code holds a lanthanide's 4f shell in the core, it uses pslibrary's PAW files with an added f projector. That projector was set by agreement with VASP, so a repeat in VASP isn't wholly independent. "}, "run_times": ["melt and quench of 2 cells with the learned potential PET-MAD, 64 runs (164 atoms): 2,202 to 6,378 s each on 4 vCPUs (AMD EPYC, Intel Xeon).", "r²SCAN relaxation in our DFT code, 128 runs (164 atoms): 132 to 704 s each on 16 vCPUs (AMD EPYC, Intel Xeon).", "HSE06 single point in our DFT code, 4 runs (164 atoms): 435 to 778 s each on 16 vCPUs (AMD EPYC)."]}